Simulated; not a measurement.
{"series": "Loss of Cl from MCl3(OEt) as a radical, in the gas", "what_changes": "the central atom, M", "about": "These values are gathered from the members' own records, and the series may have further members that aren't given here. A pair of members is compared in the methods that have both. The methods disagree on it if two put it in opposite orders, each by more than any stated margin, and it's otherwise too close to tell if one is within that margin. Signs are counted likewise. A percentage is null where the mean size is within the margin. Agreement between methods doesn't show that they're right.", "quantities": [{"quantity": "the reaction's enthalpy at 298 K, in kJ/mol", "methods_and_checks": [{"for": ["TiCl3(OEt)", "ZrCl3(OEt)", "HfCl3(OEt)"], "about": "Single points, in Gaussian bases, on PBE0-D3(BJ) structures, with shared vibrational and spin–orbit terms. CCSD(T) is in a triple-zeta basis, with MP2's correction to quadruple zeta. A member may never have been made. The check that follows covers only the members that are marked as within it. On 30 measured transition metals' bond enthalpies (nearly all to F, Cl or methyl, and none of them to Zr or Hf), ωB97M-V is off by a mean of 18 kJ/mol (4.8%), and passes the marks that were set beforehand."}, {"for": ["GeCl3(OEt)", "SnCl3(OEt)"], "about": "Single points, in Gaussian bases, on PBE0-D3(BJ) structures, with shared vibrational and spin–orbit terms. CCSD(T) is in a triple-zeta basis, with MP2's correction to quadruple zeta. A member may never have been made. The check that follows covers only the members that are marked as within it. On 36 measured main-group bond enthalpies (nearly all to H, halogens or alkyls, and none of them to Ga or In), ωB97M-V is off by a mean of 10 kJ/mol (3.1%), and passes the marks that were set beforehand."}], "members": [{"member": "TiCl3(OEt)", "note": "It's within the check.", "ωB97M-V": 370.1, "PBE0-D3(BJ)": 385.3, "r²SCAN-D4": 418.2, "ωB97M(2)": 392.7, "CCSD(T)": 389.6}, {"member": "ZrCl3(OEt)", "ωB97M-V": 485.5, "PBE0-D3(BJ)": 483.2, "r²SCAN-D4": 489.5, "ωB97M(2)": 484.1, "CCSD(T)": 480.4}, {"member": "HfCl3(OEt)", "ωB97M-V": 512.0, "PBE0-D3(BJ)": 505.8, "r²SCAN-D4": 510.5, "ωB97M(2)": 509.4, "CCSD(T)": 508.7}, {"member": "GeCl3(OEt)", "note": "It's within the check.", "ωB97M-V": 377.5, "PBE0-D3(BJ)": 371.8, "r²SCAN-D4": 368.2, "ωB97M(2)": 384.6, "CCSD(T)": 382.4}, {"member": "SnCl3(OEt)", "note": "It's within the check.", "ωB97M-V": 353.4, "PBE0-D3(BJ)": 344.3, "r²SCAN-D4": 341.1, "ωB97M(2)": 355.6, "CCSD(T)": 350.6}], "agreement": {"margin": 4.0, "all methods": {"on_each_member's_sign": {"agree": 5, "disagree": 0}, "on_each_pair's_order": {"agree": 9, "disagree": 1}}, "PBE0-D3(BJ) against ωB97M-V": {"on_each_member's_sign": {"agree": 5, "disagree": 0}, "on_each_pair's_order": {"agree": 9, "disagree": 1}, "mean_difference": -1.62, "mean_absolute_difference_as_percent_of_the_mean_size": 1.8, "mean_absolute_difference_in_changes_between_members_as_percent_of_their_mean_size": 12.1}, "r²SCAN-D4 against ωB97M-V": {"on_each_member's_sign": {"agree": 5, "disagree": 0}, "on_each_pair's_order": {"agree": 9, "disagree": 1}, "mean_difference": 5.8, "mean_absolute_difference_as_percent_of_the_mean_size": 3.6, "mean_absolute_difference_in_changes_between_members_as_percent_of_their_mean_size": 31.0}, "ωB97M(2) against ωB97M-V": {"on_each_member's_sign": {"agree": 5, "disagree": 0}, "on_each_pair's_order": {"agree": 9, "disagree": 1}, "mean_difference": 5.58, "mean_absolute_difference_as_percent_of_the_mean_size": 1.7, "mean_absolute_difference_in_changes_between_members_as_percent_of_their_mean_size": 13.6}, "CCSD(T) against ωB97M-V": {"on_each_member's_sign": {"agree": 5, "disagree": 0}, "on_each_pair's_order": {"agree": 9, "disagree": 1}, "mean_difference": 2.64, "mean_absolute_difference_as_percent_of_the_mean_size": 1.7, "mean_absolute_difference_in_changes_between_members_as_percent_of_their_mean_size": 13.3}}}, {"quantity": "the length of the bond that breaks, in Å", "methods_and_checks": ["Relaxed in PBE0-D3(BJ), in the DFT code. On 33 measured gas-phase bond lengths, PBE0-D3(BJ) is off by a mean of 0.009 Å (0.5%), and passes the marks that were set beforehand."], "members": [{"member": "TiCl3(OEt)", "PBE0-D3(BJ)": 2.19}, {"member": "ZrCl3(OEt)", "PBE0-D3(BJ)": 2.344}, {"member": "HfCl3(OEt)", "PBE0-D3(BJ)": 2.327}, {"member": "GeCl3(OEt)", "PBE0-D3(BJ)": 2.125}, {"member": "SnCl3(OEt)", "PBE0-D3(BJ)": 2.304}]}]}